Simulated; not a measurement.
{"stack_from_the_bottom_up": "Ru(0001) | Al3Ir(11-20)", "subject": "The electrical resistance and the adhesion of a clean, sharp join of two conductors, as at the floor of a via in a chip's wiring.", "series": ["Sharp joins with Ru(0001) (what changes is the other conductor, and with it the match of the lattices)", "Sharp joins with Al3Ir(11-20) (what changes is the other conductor, and with it the match of the lattices)"], "method": {"structure": "Plane-wave PAW r²SCAN in our DFT code, at 0 K, with a smooth cutoff centred on 570 eV and no spin–orbit coupling. The slab has 165 atoms and 111 Å², with vacuum beyond it and a dipole correction. Its crystals share one plane lattice, at which each bulk was relaxed along the normal. Each lead's outer planes keep that bulk's spacing, and the upper ones move as one block. The rest was relaxed with 8 k-points in the plane and 0.2 eV of Gaussian smearing, without spin.", "search": "The learned potentials PET-MAD-XS and PET-MAD proposed forms, in 360 relaxations and short anneals. Those varied each crystal's translation and twin, and the number of each lead's atoms at its face (by whole formula units), which come from or go to its bulk. 2 of 2 independent searches ended within 0.01 J/m² of PET-MAD's lowest. r²SCAN relaxed 6 forms, and the lowest that kept both leads' crystals whole is given. The faces, their terminations and orientation, and the repeat were chosen, and not searched. The interfaces were kept sharp, so mixing and reaction weren't tried.", "resistance": "Landauer transmission at zero bias between two semi-infinite perfect crystals, from plane-wave PAW DFT in our DFT code, in r²SCAN, PBEsol, LAK (the meta-GGA of Lebeda, Aschebrock and Kümmel) and PBEsol+SOC (with spin–orbit coupling), all on one structure. The junction's potential comes from a slab of 330 atoms, with about 15 Å or more of each crystal, k-points that span 38 Å or more, a Gaussian smearing of 0.1 eV and no search for lower electronic states. Each crystal's potential comes from a bulk run of its own. The plane waves fade out smoothly around 570 eV in r²SCAN, 360 eV in PBEsol, 570 eV in LAK and 360 eV in PBEsol+SOC. The conductance per area, G, is averaged over the electrons' energies at 300 K, with the atoms at rest, and is summed over 44 inequivalent k-points in r²SCAN, on a fixed mesh of 14×6. With G₁ and G₂ the perfect crystals' ballistic conductances, the specific resistance is 1/G − (1/G₁ + 1/G₂)/2, a formula that takes the arriving electrons' directions to be randomised. 1 fΩ m² is 10⁻¹⁵ Ω m².", "adhesion": "The work of adhesion parts two materials. A bare lead is left with a perfect, pure face, for which any atoms come from or go to its bulk. Each half keeps the stack's plane lattice, and was shaken and relaxed by r²SCAN, with no search for reconstructions. The energies are single points with 18 k-points and 0.15 eV of smearing, extrapolated to none, each with a search for lower electronic states, which tries other magnetic orders in r²SCAN only. PBEsol and RPBE use r²SCAN's structures, scaled evenly to their own mean volume of the two leads."}, "checks_and_errors": {"resistance": "This method missed its lab check. On sharp joins of 27 pairs of elemental metals, the main method differed from the resistances measured in cold, mostly sputtered multilayers by a factor of 1.8 on average, with 16 too high, and several off by over threefold. A magnet counted by a quarter of the sum of its two spins' resistances. Without the 4 pairs that mix most in those samples the mean factor was 1.6. Where two pairs' measurements differ by over 75%, it ordered them rightly 83% of the time. Through a layer of h-BN it was many orders of magnitude under the one measurement, whose transferred sheet may not have been in clean contact. We found no usable measurement for a conducting liner, a residue or a compound's join. As a second code, SIESTA with TBtrans repeated 88 of our smaller junctions in PBEsol, on the same structures and by the same formula. Of those, 53 had a liner or residue, and 81 were drawn at random. It gave no result on 2 more. It hadn't finished 2 more. Our DFT code's whole resistance differed from SIESTA's by a median 1.9%, and by at most 17%.", "adhesion": "Works of adhesion missed our lab check, on 12 similar pairs, nearly all with Cu. Clean cells at 0 K differed from the measurements, most of which were made hot, by 99% of their size on average (10 too high).", "our_tests_of_these_stacks": "In 12 stacks, longer leads with refined k-points moved the resistance by under 4%, but by 9% through graphene. In eight, denser k-points moved the work by under 1%. Relaxing 4 Å more of each lead moved the work by up to 3%, and the resistance by up to 4% in six joins and by 5, 9 and 21% through three crystalline films. In 12 joins drawn at random, a search of twice the effort from another seed found a form over 0.01 J/m² lower once, by 0.02 J/m². Another orientation can change both values far more. ", "limits": "A real join is often rough, mixed or contaminated. A small repeat has no widely spaced misfit dislocations, and fixes the crystals' orientation and strain."}, "layers_in_r²SCAN": {"lower Ru": {"crystal": "hcp", "surface_cells": 17, "principal_strains_in_the_plane_percent": [2.5, 0.7], "strain_along_the_normal_percent": -0.9}, "upper Al3Ir": {"crystal": "space group P6_3/mmc", "surface_cells": 2, "principal_strains_in_the_plane_percent": [-0.7, -2.4], "strain_along_the_normal_percent": 1.5, "least_angle_between_its_closest_rows_and_those_of_the_crystal_below_deg": 9}, "atoms_added_to_the_lower_and_the_upper_lead's_perfect_face": [0, 0]}, "resistance": {"by_method": {"r²SCAN": {"specific_resistance_fOhm_m2": 6.31, "conductance_per_fOhm_m2": 0.109, "perfect_crystal's_ballistic_conductance_per_fOhm_m2": {"lower Ru": 1.67, "upper Al3Ir": 0.196}, "percent_of_channels_reflected": {"lower Ru": 93.5, "upper Al3Ir": 44.3}, "percent_that_must_reflect_for_want_of_a_channel_at_the_same_wavevector_of_this_cell": {"lower Ru": 88.0, "upper Al3Ir": 1.0}, "change_in_the_resistance_on_every_other_k_point_percent": 4.2}, "PBEsol": {"specific_resistance_fOhm_m2": 4.93, "conductance_per_fOhm_m2": 0.1354, "perfect_crystal's_ballistic_conductance_per_fOhm_m2": {"lower Ru": 1.66, "upper Al3Ir": 0.232}, "percent_of_channels_reflected": {"lower Ru": 91.8, "upper Al3Ir": 41.5}, "percent_that_must_reflect_for_want_of_a_channel_at_the_same_wavevector_of_this_cell": {"lower Ru": 86.0, "upper Al3Ir": 0.0}, "change_in_the_resistance_on_every_other_k_point_percent": -2.6}, "LAK": {"specific_resistance_fOhm_m2": 6.33, "conductance_per_fOhm_m2": 0.1089, "perfect_crystal's_ballistic_conductance_per_fOhm_m2": {"lower Ru": 1.67, "upper Al3Ir": 0.196}, "percent_of_channels_reflected": {"lower Ru": 93.5, "upper Al3Ir": 44.5}, "percent_that_must_reflect_for_want_of_a_channel_at_the_same_wavevector_of_this_cell": {"lower Ru": 88.0, "upper Al3Ir": 0.0}, "change_in_the_resistance_on_every_other_k_point_percent": 3.0}, "PBEsol+SOC": {"specific_resistance_fOhm_m2": 5.02, "conductance_per_fOhm_m2": 0.1326, "perfect_crystal's_ballistic_conductance_per_fOhm_m2": {"lower Ru": 1.64, "upper Al3Ir": 0.226}, "percent_of_channels_reflected": {"lower Ru": 91.9, "upper Al3Ir": 41.2}, "percent_that_must_reflect_for_want_of_a_channel_at_the_same_wavevector_of_this_cell": {"lower Ru": 86.0, "upper Al3Ir": 0.0}, "change_in_the_resistance_on_every_other_k_point_percent": -5.1}}, "range_across_methods_as_percent_of_their_mean": 24.9, "what_it_adds_to_a_via_of_10_by_10_nm_in_r²SCAN_ohm": 63.1, "specific_resistance_if_the_join_scattered_every_electron_at_random_from_r²SCAN's_leads_fOhm_m2": 2.86}, "adhesion": {"lower Ru | upper Al3Ir": {"work_of_adhesion_J_m2": {"r²SCAN": 4.09, "PBEsol": 4.29, "RPBE": 3.44}, "work_functions_of_the_parted_faces_in_r²SCAN_eV": {"lower half": 4.89, "upper half": 4.62}}}, "other_low_forms": [{"r²SCAN_energy_over_the_given_form_J_m2": 0.002, "atoms_added_to_the_lower_and_the_upper_lead's_perfect_face": [-1, 0], "r²SCAN_specific_resistance_fOhm_m2": 6.5, "doubts": ["Some of these results are doubtful; see the notes after them."], "notes_on_the_results": {"doubts": ["In r²SCAN: a crystal has few channels. "]}}], "with_copper_for_comparison": {"Cu(111) | Ru(0001)": {"specific_resistance_fOhm_m2": {"r²SCAN": 1.05, "PBEsol": 1.06, "LAK": 1.04}, "work_of_adhesion_J_m2": {"r²SCAN": 3.33, "PBEsol": 3.56, "RPBE": 2.57}}, "Cu(111) | Al3Ir(11-20)": {"specific_resistance_fOhm_m2": {"r²SCAN": 4.76, "PBEsol": 3.49, "LAK": 4.82, "PBEsol+SOC": 3.62}, "work_of_adhesion_J_m2": {"r²SCAN": 2.55, "PBEsol": 2.72, "RPBE": 1.98}}}, "bonds_and_charges_in_r²SCAN": {"lower Ru | upper Al3Ir": {"spacing_of_the_two_first_layers_A": 2.18, "their_ranges_of_heights_A": [0.25, 0.33], "pairs_of_the_two_materials": {"Ru-Al": {"shortest_A": 2.41, "within_3.19_A": {"per_nm2": 32.4, "mean_A": 2.67}}, "Ru-Ir": {"shortest_A": 2.68, "within_3.43_A": {"per_nm2": 11.7, "mean_A": 2.91}}}, "atoms_at_the_interface": {"lower Ru": {"Ru": {"atoms": 17, "mean_bader_charge_e": -0.53}}, "upper Al3Ir": {"Al": {"atoms": 12, "mean_bader_charge_e": 1.94}, "Ir": {"atoms": 4, "mean_bader_charge_e": -4.21}}}}, "the leads' deeper relaxed planes": {"lower Ru": {"Ru": {"atoms": 34, "mean_bader_charge_e": 0.01}}, "upper Al3Ir": {"Al": {"atoms": 24, "mean_bader_charge_e": 2.02}, "Ir": {"atoms": 8, "mean_bader_charge_e": -5.84}}}, "net_bader_charge_e_per_nm2": {"lower Ru": -7.9, "upper Al3Ir": 7.9}}, "notes": ["In r²SCAN and LAK: a crystal has few channels. "], "structure": {"about": "The relaxed slab. Its first 34 atoms and its next 32 are perfect crystal, which the lower and the upper lead continue.", "cell_A": [[7.277, 0.0, 0.0], [-0.2555, 15.2698, 0.0], [0.0, 0.0, 33.0]], "atoms_A": [["Ru", -0.002, 0.002, 8.613], ["Ru", 6.802, 2.697, 8.613], ["Ru", 6.329, 5.392, 8.613], ["Ru", 5.856, 8.086, 8.613], ["Ru", 5.382, 10.781, 8.613], ["Ru", 4.909, 13.476, 8.613], ["Ru", 4.692, 0.9, 8.613], ["Ru", 4.219, 3.595, 8.613], ["Ru", 3.745, 6.29, 8.613], ["Ru", 3.272, 8.984, 8.613], ["Ru", 2.799, 11.679, 8.613], ["Ru", 2.326, 14.374, 8.613], ["Ru", 2.108, 1.799, 8.613], ["Ru", 1.635, 4.493, 8.613], ["Ru", 1.162, 7.188, 8.613], ["Ru", 0.689, 9.883, 8.613], ["Ru", 0.216, 12.577, 8.613], ["Ru", 0.765, 14.07, 6.5], ["Ru", 0.548, 1.495, 6.5], ["Ru", 0.074, 4.189, 6.5], ["Ru", 6.878, 6.884, 6.5], ["Ru", 6.405, 9.579, 6.5], ["Ru", 5.932, 12.274, 6.5], ["Ru", 5.459, 14.968, 6.5], ["Ru", 5.241, 2.393, 6.5], ["Ru", 4.768, 5.088, 6.5], ["Ru", 4.295, 7.782, 6.5], ["Ru", 3.822, 10.477, 6.5], ["Ru", 3.349, 13.172, 6.5], ["Ru", 3.131, 0.597, 6.5], ["Ru", 2.658, 3.291, 6.5], ["Ru", 2.185, 5.986, 6.5], ["Ru", 1.712, 8.681, 6.5], ["Ru", 1.238, 11.375, 6.5], ["Al", 5.798, 1.545, 23.606], ["Al", 5.671, 9.18, 23.606], ["Al", 5.566, 12.989, 23.606], ["Al", 5.693, 5.354, 23.606], ["Al", 0.699, 14.292, 23.606], ["Al", 0.827, 6.657, 23.606], ["Al", 3.344, 2.843, 23.606], ["Al", 3.216, 10.478, 23.606], ["Al", 3.388, 0.242, 23.606], ["Al", 3.26, 7.877, 23.606], ["Al", 0.743, 11.691, 23.606], ["Al", 0.871, 4.056, 23.606], ["Ir", 0.972, 1.539, 23.606], ["Ir", 0.844, 9.174, 23.606], ["Ir", 3.115, 12.995, 23.606], ["Ir", 3.243, 5.36, 23.606], ["Al", 2.16, 1.545, 25.773], ["Al", 2.032, 9.18, 25.773], ["Al", 1.927, 12.989, 25.773], ["Al", 2.055, 5.354, 25.773], ["Al", 4.337, 14.292, 25.773], ["Al", 4.465, 6.657, 25.773], ["Al", 6.983, 2.843, 25.773], ["Al", 6.855, 10.478, 25.773], ["Al", 7.027, 0.242, 25.773], ["Al", 6.899, 7.877, 25.773], ["Al", 4.381, 11.691, 25.773], ["Al", 4.509, 4.056, 25.773], ["Ir", 4.61, 1.539, 25.773], ["Ir", 4.482, 9.174, 25.773], ["Ir", 6.754, 12.995, 25.773], ["Ir", 6.882, 5.36, 25.773], ["Ru", 0.75, 14.056, 14.942], ["Ru", 0.579, 1.501, 14.971], ["Ru", 0.118, 4.227, 14.865], ["Ru", 6.904, 6.833, 14.837], ["Ru", 6.322, 9.529, 14.929], ["Ru", 5.9, 12.25, 14.883], ["Ru", 5.456, 14.987, 14.997], ["Ru", 5.274, 2.413, 14.881], ["Ru", 4.832, 5.132, 14.93], ["Ru", 4.263, 7.842, 14.864], ["Ru", 3.782, 10.406, 14.89], ["Ru", 3.349, 13.164, 14.972], ["Ru", 3.193, 0.573, 14.945], ["Ru", 2.687, 3.344, 15.003], ["Ru", 2.243, 6.064, 14.836], ["Ru", 1.631, 8.615, 14.84], ["Ru", 1.197, 11.356, 15.088], ["Ru", 0.009, 0.005, 12.869], ["Ru", 6.837, 2.689, 12.826], ["Ru", 6.341, 5.366, 12.784], ["Ru", 5.848, 8.073, 12.813], ["Ru", 5.358, 10.773, 12.838], ["Ru", 4.901, 13.479, 12.866], ["Ru", 4.709, 0.912, 12.847], ["Ru", 4.24, 3.603, 12.855], ["Ru", 3.772, 6.279, 12.796], ["Ru", 3.232, 8.978, 12.804], ["Ru", 2.758, 11.684, 12.864], ["Ru", 2.328, 14.372, 12.87], ["Ru", 2.135, 1.794, 12.877], ["Ru", 1.676, 4.489, 12.839], ["Ru", 1.15, 7.17, 12.768], ["Ru", 0.667, 9.904, 12.849], ["Ru", 0.214, 12.572, 12.862], ["Ru", 0.764, 14.076, 10.744], ["Ru", 0.565, 1.49, 10.741], ["Ru", 0.091, 4.179, 10.717], ["Ru", 6.87, 6.88, 10.706], ["Ru", 6.4, 9.585, 10.733], ["Ru", 5.926, 12.283, 10.737], ["Ru", 5.463, 14.973, 10.746], ["Ru", 5.246, 2.393, 10.722], ["Ru", 4.77, 5.078, 10.715], ["Ru", 4.291, 7.789, 10.716], ["Ru", 3.807, 10.493, 10.736], ["Ru", 3.347, 13.174, 10.748], ["Ru", 3.133, 0.597, 10.742], ["Ru", 2.668, 3.285, 10.737], ["Ru", 2.199, 5.98, 10.711], ["Ru", 1.693, 8.695, 10.721], ["Ru", 1.231, 11.386, 10.74], ["Al", 2.138, 1.762, 16.981], ["Al", 2.146, 9.583, 16.989], ["Al", 1.936, 12.888, 17.022], ["Al", 1.923, 4.962, 16.974], ["Al", 4.278, 14.271, 17.133], ["Al", 4.382, 6.601, 17.061], ["Al", 6.879, 2.861, 17.014], ["Al", 4.433, 11.685, 17.032], ["Al", 7.122, 0.256, 17.097], ["Al", 7.003, 7.958, 17.052], ["Al", 6.91, 10.586, 17.121], ["Al", 4.393, 3.932, 17.057], ["Ir", 4.618, 1.465, 17.301], ["Ir", 4.581, 9.18, 17.27], ["Ir", 6.752, 13.05, 17.293], ["Ir", 6.767, 5.388, 17.255], ["Al", 5.823, 1.527, 19.335], ["Al", 5.74, 9.141, 19.327], ["Al", 5.547, 12.981, 19.334], ["Al", 5.61, 5.367, 19.315], ["Al", 0.705, 14.292, 19.247], ["Al", 0.818, 6.643, 19.15], ["Al", 3.319, 2.828, 19.273], ["Al", 3.315, 10.475, 19.284], ["Al", 3.362, 0.249, 19.225], ["Al", 3.239, 7.887, 19.143], ["Al", 0.785, 11.708, 19.28], ["Al", 0.776, 4.053, 19.262], ["Ir", 0.989, 1.54, 19.304], ["Ir", 0.909, 9.193, 19.255], ["Ir", 3.103, 12.993, 19.304], ["Ir", 3.164, 5.345, 19.251], ["Al", 2.166, 1.541, 21.447], ["Al", 2.058, 9.165, 21.427], ["Al", 1.924, 12.999, 21.45], ["Al", 2.023, 5.367, 21.424], ["Al", 4.322, 14.305, 21.434], ["Al", 4.428, 6.675, 21.419], ["Al", 6.981, 2.84, 21.456], ["Al", 6.883, 10.473, 21.441], ["Al", 7.042, 0.236, 21.447], ["Al", 6.93, 7.86, 21.43], ["Al", 4.383, 11.698, 21.468], ["Al", 4.477, 4.063, 21.443], ["Ir", 4.611, 1.547, 21.498], ["Ir", 4.506, 9.183, 21.485], ["Ir", 6.756, 12.991, 21.494], ["Ir", 6.851, 5.353, 21.478]]}, "run_times": ["r²SCAN relaxation of a bulk crystal, in our DFT code (2 atoms): 9 s on 8 vCPUs (AMD EPYC).", "r²SCAN relaxation of a bulk crystal, in our DFT code (8 atoms): 29 s on 16 vCPUs (AMD EPYC).", "r²SCAN relaxation of the bulk crystals on their common plane lattice, in our DFT code (8 atoms): 139 s on 16 vCPUs (Intel Xeon).", "search for the stack's forms with the learned potentials PET-MAD-XS and PET-MAD, 2 runs (165 atoms): 934 to 1,173 s each on 16 vCPUs (AMD EPYC).", "r²SCAN relaxation of the stack, in our DFT code, 6 runs (164 to 165 atoms): 466 to 3,925 s each on 32 vCPUs (AMD EPYC, AMD EPYC 9755, Intel Xeon).", "r²SCAN single point of a strained bulk crystal, in our DFT code (2 atoms): 52 s on 16 vCPUs (AMD EPYC).", "r²SCAN single point, in our DFT code, 3 runs (85 to 165 atoms): 60 to 99 s each on one H100.", "r²SCAN relaxation of one of the parted halves, in our DFT code, 2 runs (80 to 85 atoms): 109 to 626 s each on 16 vCPUs (Intel Xeon, Intel Xeon 6975P-C).", "r²SCAN single point, in our DFT code, in which at least one calculation stopped for want of memory: 1,428 s on 16 vCPUs (Intel Xeon).", "PBEsol relaxation of a bulk crystal, in our DFT code (2 atoms): 10 s on 8 vCPUs (AMD EPYC).", "PBEsol relaxation of a bulk crystal, in our DFT code (8 atoms): 31 s on 16 vCPUs (Intel Xeon 6975P-C).", "PBEsol single point, in our DFT code, in which at least one calculation stopped for want of memory: 337 s on 16 vCPUs (Intel Xeon).", "PBEsol single point, in our DFT code (85 atoms): 462 s on 32 vCPUs (AMD EPYC).", "RPBE relaxation of a bulk crystal, in our DFT code (2 atoms): 11 s on 8 vCPUs (AMD EPYC).", "RPBE relaxation of a bulk crystal, in our DFT code (8 atoms): 39 s on 16 vCPUs (Intel Xeon).", "RPBE single point, in our DFT code, in which at least one calculation stopped for want of memory: 348 s on 16 vCPUs (Intel Xeon).", "RPBE single point, in our DFT code (85 atoms): 557 s on 32 vCPUs (Intel Xeon).", "r²SCAN single point, in our DFT code (80 atoms): 2,408 s on 16 vCPUs (Intel Xeon).", "PBEsol single point, in our DFT code (80 atoms): 314 s on 16 vCPUs (AMD EPYC).", "RPBE single point, in our DFT code (80 atoms): 530 s on 16 vCPUs (Intel Xeon).", "PBEsol single point, in our DFT code (165 atoms): 58 s on one H100.", "RPBE single point, in our DFT code (165 atoms): 46 s on one H100.", "r²SCAN transmission in our DFT code, 3 runs (329 to 330 atoms): 264 to 1,202 s each on one H100.", "PBEsol transmission in our DFT code (330 atoms): 163 s on one H100.", "LAK transmission in our DFT code (330 atoms): 285 s on one H100.", "PBEsol+SOC transmission in our DFT code (330 atoms): 1,091 s on one H100."]}